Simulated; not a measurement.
{"formula": "RuO2", "space_group": "Pa-3", "property": "relaxed structure and ground state", "method": {"name": "r²SCAN+rVV10", "program": "dft", "in_general": "The crystal is relaxed with density functional theory in a plane-wave PAW code, using r²SCAN+rVV10, with spin. That is r²SCAN, a meta-GGA functional, with the nonlocal rVV10 term for dispersion forces. DFT starts from a learned potential's guess (PET-MAD or PET-OMat) where that lies near the starting structure, and from the starting structure too where the guess goes far. A few collinear magnetic orders are tried wherever a moment survives, and the relaxation keeps the starting symmetry unless such an order lowers it. All this is at 0 K, for perfectly ordered crystals, without zero-point energy, spin–orbit coupling or a Hubbard U.", "caveats": ["The ground state's runs didn't search the filling of the open d or f shell, so a state of lower energy, perhaps with a gap, may have been missed."]}, "values": {"volume_Å3_per_atom": 9.42, "density_g_per_cm3": 7.82, "formation_energy_eV_per_atom": -1.181, "cohesive_energy_eV_per_atom": 5.31, "band_gap_eV": 0.0, "magnetic_order": "antiferromagnetic", "net_spin_moment_μB_per_formula_unit": 0.0, "largest_atomic_spin_moment_μB": 0.49}, "structure": {"cell": {"a": 4.834}, "sites": [["Ru", "4a", 0, 0, 0], ["O", "8c", 0.3508, 0.3508, 0.3508]], "relaxed_in": "r²SCAN+rVV10", "starting_structure": "a calculated one from the Materials Project", "before_relaxation": {"space_group": "Pa-3", "cell": {"a": 4.842}, "sites": [["Ru", "4a", 0, 0, 0], ["O", "8c", 0.3509, 0.3509, 0.3509]]}}, "notes_on_the_results": {"notes": ["Relaxed RuO₂: space group Pa-3, 12 atoms in the primitive cell, 9.42 Å³ per atom, 7.82 g/cm³", "Neighbours: Ru has 6 O at 1.98 Å [RuO₆ octahedron, angles 82 to 98°]. O has 3 Ru at 1.98 Å. The shortest Ru–Ru distance is 3.42 Å.", "Formation energy: −1.181 eV per atom, from hcp Ru (space group P6_3/mmc) and O₂ molecules.", "Magnetism: undecided, since the lowest states are too close to rank with confidence. The results here are for one of them, which is antiferromagnetic, with no net moment. Spins are opposed in 2/3 of the Ru–Ru pairs at 3.42 Å and in none at 4.83 Å. The spins form alternating (100) layers, 2.4 Å apart. The moments within atomic spheres, whose radii are about 0.4 of each atom's shortest bond and so grow with it, are Ru ±0.49 μB.", "This is the lowest state found from eight collinear starts. On the structure relaxed from parallel spins, rougher runs with fewer k-points give the states these energies in meV per Ru, by the share of Ru–Ru pairs that are opposed: no moments, 0; this order (2/3 at 3.41 Å), +0.1. With the full k-points, and relaxed only where that promised a gain, this state lies 2.5 meV per Ru below the state whose large Ru spins are parallel.", "Band gap (r²SCAN+rVV10): none, so it is a metal. The density of states at the Fermi level, averaged over about 0.1 eV, is 0.41 per eV per atom."]}, "run_times": {"this_calculation": ["r²SCAN+rVV10 single point, 5 runs (12 atoms): from 4 s (250 k-points, light settings) to 23 s (250 k-points, spin-polarised, light settings) on 4 vCPUs, summing to 69 s.", "r²SCAN+rVV10 single point, 8 runs (spin-polarised): from 13 s (12 atoms, 250 k-points, light settings) to 66 s (24 atoms, 128 k-points, light settings) on 16 vCPUs, summing to 4.7 min.", "r²SCAN+rVV10 relaxation, 2 runs (12 atoms, 432 k-points): 15 s (4 steps) and 2.1 min (spin-polarised, 6 steps) on 16 vCPUs (Intel Xeon).", "r²SCAN+rVV10 single point with band energies (12 atoms, 700 k-points, bands at 534 k-points, spin-polarised): 53 s on 16 vCPUs (AMD EPYC).", "Together these used 2.2 vCPU-hours."]}}